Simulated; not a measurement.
{"formula": "Pd3Si", "space_group": "Pnma", "property": "an error bar on a formation energy", "method": {"name": "BEEF-vdW's ensemble, starting from the crystal as relaxed in r²SCAN", "program": "VASP 6.6.1", "settings": {"compare": "elements"}, "run_in": "BEEF-vdW", "as_run": ["Energies in BEEF-vdW, by VASP. Each spread is one standard deviation over its ensemble of functionals, with the structures and densities held.", "The crystal was relaxed again in BEEF-vdW, without spin, as its ground state had no moments, and its volume grew by 4.4%."], "by_quantity": ["formation energy: BEEF-vdW, with its ensemble's spread"], "in_general": "The crystal, its elements and competing phases are relaxed in BEEF-vdW, which has an ensemble of variants (Wellendorff et al., 2012). All variants are GGAs with the same dispersion, so their spread misses shared errors. Of our 124 nonmagnetic compounds, 65% had a measured enthalpy within one spread. BEEF-vdW's formation enthalpies averaged 0.18 eV per atom too shallow for insulators, 0.12 for carbides, nitrides and borides, and about right for intermetallics. VASP gives the energies, their parts, forces and stresses, and ASE makes the ensemble's members from the parts. Our own scripts step the structures to their minima, take differences between phases, and work out the members' spread and shares."}, "notes": ["Energies in BEEF-vdW, by VASP. Each spread is one standard deviation over its ensemble of functionals, with the structures and densities held.", "It wasn't set against any competing phase."], "values": {"formation_energy_in_BEEF-vdW_in_eV_per_atom": -0.569, "spread_of_the_formation_energy_over_BEEF-vdW's_ensemble_in_eV_per_atom": 0.105}, "structure": {"cell": {"a": 5.829, "b": 7.549, "c": 5.276}, "sites": [["Pd", "4c", 0.0055, 0.25, 0.0973], ["Pd", "8d", 0.1777, 0.0525, 0.6759], ["Si", "4c", 0.393, 0.25, 0.9692]], "relaxed_in": "r²SCAN", "starting_structure": "a calculated one from the Materials Project"}, "notes_on_the_results": {"notes": ["The crystal was relaxed again in BEEF-vdW, without spin, as its ground state had no moments, and its volume grew by 4.4%.", "Formation energy: −0.569 eV per atom, with a spread of 0.105, from fcc Pd (space group Fm-3m, ferromagnetic in BEEF-vdW, unlike the real metal) and Si (space group Fd-3m)."], "on_the_method": {"uncertainty_of_the_calculation": {"formation energy": "0.11 eV per atom"}}}, "run_times": {"this_calculation": ["VASP, BEEF-vdW single point, 2 runs (16 atoms): 42 s (24 k-points, light settings) and 3.1 min (200 k-points) on 32 vCPUs.", "The learned potential PET-OMat, finite-difference Hessian to precondition DFT's relaxation (16 atoms): 11 s on 4 vCPUs (AMD EPYC).", "VASP, BEEF-vdW relaxation (16 atoms, 96 k-points, 5 steps): 14 min on 32 vCPUs (AMD EPYC).", "VASP, BEEF-vdW single point with its error ensemble (16 atoms, 200 k-points): 3.4 min on 32 vCPUs (AMD EPYC).", "VASP, BEEF-vdW single point with its error ensemble, 2 runs: 25 s (2 atoms, 8×8×8 k-mesh) and 48 s (1 atom, 19×19×19 k-mesh, spin-polarised) on 16 vCPUs (AMD EPYC).", "Together these used 11 vCPU-hours."]}}